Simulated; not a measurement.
{"formula": "Sr2Mg5In5", "space_group": "Pmmm", "property": "orbital make-up of the electronic states", "method": {"name": "r²SCAN, with Löwdin's projections of the states", "program": "our DFT code", "known_error": "In our tests on 61 crystals, our DFT code and VASP agreed within 0.05 eV on a centre and 1 point on a share nine times in ten, but another choice of orbitals often changes a share by 10 to 60% of itself, and typically moves a centre by 0.1 eV, or by 0.3 for an early metal's d and 0.7 for a metal's p."}, "notes": ["Our DFT code projects the states on free atoms' orbitals, made orthogonal by Löwdin's method, and our own script averages over energy, so counts and shares are approximate.", "A shell's centre is the mean energy of the middle 80% of its filled states, over all its element's atoms, and its marks are the means around their 10% and 90% points. Its count includes its share of the bonds, so a formally empty shell has one too.", "Energies are from the Fermi level, and states are counted down to −17 eV. A shell may have gaps between its marks, so its centre is a mean and needn't be a level. Weight in a distant band can pull a mark far out, and the centre too.", "Densities of states are of both spins, and are converged to about 5%, except beside narrow peaks and in dips. Those at the Fermi level are averaged over about 0.1 eV, so beside a steep edge they take in its tail.", "The rest of the states lies in shells that aren't named, such as most elements' outer s, or in no orbital, as between the atoms. Most metals' empty p shells aren't projected on, so their neighbours' counts and shares take in part of that weight.", "The empty d shell of Sr is projected on for the shares, and not for the counts.", "The d shell of Sr is wide enough to take in part of the neighbours' states, so its weight at the Fermi level can be too high.", "These states are calculated without spin–orbit coupling, which would split In 5p."], "structure": {"cell": {"a": 4.798, "b": 6.252, "c": 10.928}, "sites": [["Sr", "1a", 0, 0, 0], ["Sr", "1g", 0, 0.5, 0.5], ["Mg", "1d", 0.5, 0, 0.5], ["Mg", "4v", 0.5, 0.2483, 0.2492], ["In", "1f", 0.5, 0.5, 0], ["In", "2q", 0, 0, 0.3298], ["In", "2r", 0, 0.5, 0.1796]], "relaxed_in": "r²SCAN", "starting_structure": "a calculated one from the Alexandria database"}, "values": {"filled_shells": {"In 5s": {"electrons_per_atom": 1.5, "centre_eV": -5.45, "lower_mark_eV": -7.9, "upper_mark_eV": -1.4}, "In 5p": {"electrons_per_atom": 2.9, "centre_eV": -2.52, "lower_mark_eV": -5.9, "upper_mark_eV": -0.5}}, "states_at_the_fermi_level_per_eV_per_atom": 0.38, "mean_states_per_eV_per_atom_in_ranges_from_the_fermi_level": {"−1.5 to 0 eV": 0.44, "−0.3 to 0 eV": 0.42, "0 to 0.3 eV": 0.41, "0 to 1.5 eV": 0.45}, "shares_at_the_fermi_level_percent": {"In 5p": 45, "Sr 4d": 23, "In 5s": 9, "the rest": 22}, "states_at_the_fermi_level_per_eV_per_atom_of_its_element": {"Sr 4d": 0.53, "In 5s": 0.086, "In 5p": 0.41}}, "ground_state": {"method": "r²SCAN", "program": "our DFT code", "energy_above_hull_meV_per_atom": 86, "magnetic_order": "none"}, "notes_on_the_results": {"notes": ["Within 1.5 eV of the Fermi level the density of states, per eV and atom and averaged over about 0.1 eV, is highest (0.53) at the upper end of that range. Within 1.5 eV of the Fermi level it is lowest (0.38) at the Fermi level."]}, "run_times": {"this_property": ["Our DFT code, r²SCAN single point with density of states, 2 runs (12 atoms, 192 k-points, 924-point k-mesh for the density of states): 39 to 43 s each on 16 vCPUs (AMD EPYC).", "Of these, the runs added for the analysis of the shells (methods run: r²SCAN) used 11 vCPU-minutes.", "Of these, the runs added for the analysis of the Fermi level (methods run: r²SCAN) used 10 vCPU-minutes.", "A calculation may also rest on runs that weren't added for it."]}}